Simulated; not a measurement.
{"formula": "ErAsSe", "space_group": "Pnma", "property": "orbital make-up of the electronic states", "method": {"name": "r²SCAN, with Löwdin's projections of the states", "program": "our DFT code", "known_error": "In our tests on 61 crystals, our DFT code and VASP agreed within 0.05 eV on a centre and 1 point on a share nine times in ten, but another choice of orbitals often changes a share by 10 to 60% of itself, and typically moves a centre by 0.1 eV, or by 0.3 for an early metal's d and 0.7 for a metal's p."}, "notes": ["Our DFT code projects the states on free atoms' orbitals, made orthogonal by Löwdin's method, and our own script averages over energy, so counts and shares are approximate.", "A shell's centre is the mean energy of the middle 80% of its filled states, over all its element's atoms, and its marks are the means around their 10% and 90% points. Its count includes its share of the bonds, so a formally empty shell has one too.", "Energies are from the Fermi level, and states are counted down to −17 eV. A shell may have gaps between its marks, so its centre is a mean and needn't be a level. Weight in a distant band can pull a mark far out, and the centre too.", "Densities of states are of both spins, and are converged to about 5%, except beside narrow peaks and in dips. Those at the Fermi level are averaged over about 0.1 eV, so beside a steep edge they take in its tail.", "The rest of the states lies in shells that aren't named, such as most elements' outer s, or in no orbital, as between the atoms. Most metals' empty p shells aren't projected on, so their neighbours' counts and shares take in part of that weight.", "The d shell of Er is wide enough to take in part of the neighbours' states, so its weight in the filled states and at the Fermi level can be too high.", "These states are calculated without spin–orbit coupling, which would split Se 4p.", "The remaining notes are on the crystal's structure and ground state.", "Er is calculated as trivalent, with its 4f electrons held in the core, so their moment and levels are left out. Its PAW file is pslibrary's, regenerated with an added f projector that was set by agreement with VASP."], "caution": "The crystal's structure or ground state is in some doubt; see the notes after the results.", "structure": {"cell": {"a": 17.328, "b": 3.862, "c": 3.896}, "sites": [["Er", "4c", 0.1397, 0.25, 0.2353], ["As", "4c", 0.0016, 0.25, 0.7154], ["Se", "4c", 0.3124, 0.25, 0.2376]], "relaxed_in": "r²SCAN", "starting_structure": "a calculated one from the Materials Project"}, "values": {"filled_shells": {"Er 5d": {"electrons_per_atom": 2.0, "centre_eV": null, "lower_mark_eV": null, "upper_mark_eV": -1.1}, "As 4s": {"electrons_per_atom": 1.7, "centre_eV": -10.87, "lower_mark_eV": -13.5, "upper_mark_eV": -5.2}, "As 4p": {"electrons_per_atom": 3.4, "centre_eV": null, "lower_mark_eV": null, "upper_mark_eV": -1.1}, "Se 4p": {"electrons_per_atom": 4.6, "centre_eV": -2.85, "lower_mark_eV": -4.7, "upper_mark_eV": -1.2}}, "states_at_the_fermi_level_per_eV_per_atom": 0.008, "mean_states_per_eV_per_atom_in_ranges_from_the_fermi_level": {"−1.5 to 0 eV": 0.39, "−0.3 to 0 eV": 0.003, "0 to 0.3 eV": 0.028, "0 to 1.5 eV": 0.13}, "shares_at_the_fermi_level_percent": {"As 4p": 65, "As 4s": 13, "Er 5d": 10, "Se 4p": 9, "the rest": 4}, "states_at_the_fermi_level_per_eV_per_atom_of_its_element": {"Er 5d": 0.002, "As 4s": 0.003, "As 4p": 0.016, "Se 4p": 0.002}}, "ground_state": {"method": "r²SCAN", "program": "our DFT code", "energy_above_hull_meV_per_atom": 0, "magnetic_order_without_4f_moments": "none"}, "notes_on_the_results": {"notes": ["Part of Er 5d lies far down, among the s bands, which pull its lower mark down to −12.0 eV, and can pull its centre too, which comes out at −3.70 eV, so neither is given as a value.", "Part of As 4p lies far down, among the s bands, which pull its lower mark down to −7.8 eV, and can pull its centre too, which comes out at −3.29 eV, so neither is given as a value.", "Within 1.5 eV of the Fermi level the density of states, per eV and atom and averaged over about 0.1 eV, is highest (0.77) at the lower end of that range. Within 1.5 eV of the Fermi level it is lowest (0.001) at −0.05 eV.", "The remaining notes are on the crystal's structure and ground state.", "The ground state's bands, in r²SCAN, touch or overlap only slightly, and that functional can close a real gap."]}, "run_times": {"this_property": ["Our DFT code, r²SCAN single point with density of states (12 atoms, 192 k-points, 1,156-point k-mesh for the density of states): 40 s on 16 vCPUs (AMD EPYC)."]}}